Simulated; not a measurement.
{"formula": "LuBi(BO3)2", "space_group": "R-3", "property": "point defect", "of": {"defect": "Be on B's site"}, "method": {"name": "HSE06 supercell at one k-point, with the atoms held where r²SCAN left them after a search in PBEsol, and corrected for its size", "program": "VASP 6.6.1, with our DFT code for the band gap and the permittivities, and pydefect 0.10.1 for the correction"}, "notes": ["Charges from +3 to −1 were calculated, in a supercell of 60 atoms whose images lie 9.5 Å apart. There, at one mean-value k-point, away from Γ, VASP relaxed 16 defect structures with PBEsol, and then, with r²SCAN, the best at each charge that the defect held. A relaxation stops, often at its first step in the second functional, once it is predicted to gain under 4 meV more in the first or 8 meV in the second, and that gain is counted. One that runs out of steps may have up to 50 meV left. The size correction (after Kumagai and Oba) uses a static permittivity of 17.0 to 19.6 by axis.", "This Be has no valence electron left to give once the defect's charge is −1, so at +1 the further holes are on the host's atoms. Only the nearest neighbours are listed, so longer bonds may be left out.", "In such a compound of Bi, HSE06's gap may be too wide as well as too narrow, and the levels' depths err with it.", "The remaining notes are on the crystal's structure and ground state.", "With spin–orbit coupling a gap in r²SCAN is usually too narrow, so it needn't be nearer the real one than the gap without."], "caution": "Some of these results are doubtful; see the notes after them.", "structure": {"cell": {"a": 5.025, "c": 16.617}, "sites": [["Lu", "3a", 0, 0, 0], ["Bi", "3b", 0, 0, 0.5], ["B", "6c", 0, 0, 0.2528], ["O", "18f", 0.0215, 0.2844, 0.7473]], "relaxed_in": "r²SCAN", "starting_structure": "a calculated one, made by putting other elements into a structure from the Materials Project or the Crystallography Open Database and relaxing it with the learned potential PET-OMat"}, "values": {"host_band_gap_eV": 5.25, "stable_charges": null, "transition_levels": [{"charges": "+1/-1", "above_valence_band_eV": null, "below_conduction_band_eV": null}]}, "ground_state": {"method": "r²SCAN", "program": "our DFT code", "energy_above_hull_meV_per_atom": 11, "magnetic_order": "none"}, "notes_on_the_results": {"notes": ["VASP then ran HSE06 on four of the defect's structures and on the perfect cell, with the atoms held. Those are the states that were stable in r²SCAN or might become so, and the hybrid hasn't tested any other charge. The valence-band top is the perfect cell's highest level, moved by r²SCAN's step from its k-point to the true top, and the gap of 5.2 eV is HSE06's by our DFT code. These values leave out spin–orbit coupling, which narrows the ground state's gap by 0.92 eV.", "The study in r²SCAN has these doubts. At a charge of +1, but for the move of the valence-band top to HSE06's, holes are bound hardly more deeply than in the perfect crystal, if at all, and may lie on the host. So that charge isn't counted. Whether a charge more positive than 0 is stable isn't known, since that turns on an energy that this method can't give. The hybrid ran only on its structures, so a level beside a charge of +1 isn't settled here either.", "A charge of +2 isn't counted, since its last carriers may belong to the host, and stay near the defect only in so small a cell. But it may be a real state of the defect.", "As the Fermi level rises through the gap, the defect's charge seems to go from +2 to +1, then −1. (+2/+1) isn't settled, and came out 0.35 eV above the valence-band top and 4.90 eV below the conduction-band bottom. (+1/−1) isn't settled: at a charge of 0, the search for a trapped hole found only one that has at most a quarter of its orbital on any one atom, and whose depth this method can't give. Such a carrier can still be a small polaron that one atom shares with its neighbours. By r²SCAN or r²SCAN+rVV10, with the self-interaction taken out, most that we examined had over two thirds of their orbital on seven atoms. Whatever that state's energy, the charges +1 and −1 cross 0.72 eV above the valence-band top and 4.53 eV below the conduction-band bottom, so the acceptor level is at least that deep. The charge of +1 may not be stable at all, since the state at a charge of 0 may lie lower.", "Counting from the valence-band top, the study from r²SCAN's energies, in the same gap, has (+1/−1) unsettled at 0.84 eV. Not all of that study's levels are settled.", "At a charge of −1, it has 3 O at 1.53 Å, where B had 3 O at 1.38 Å. At a charge of +1, it has 3 O at 1.52 to 1.58 Å, where B had 3 O at 1.38 Å. At a charge of +2, with one unpaired electron and 85% of the atoms' spin on six O and one Bi, it has 3 O at 1.52 to 1.57 Å, where B had 3 O at 1.38 Å.", "The remaining notes are on the crystal's structure and ground state.", "Without spin–orbit coupling, a wide gap in r²SCAN of an oxide of Bi is typically within about 10% of the measured edge of absorption."], "on_the_method": {"known_error": "Only two deep acceptors' levels were checked, which were 0.06 and 0.13 eV deeper than measured."}}, "run_times": {"this_property": ["Our DFT code, r²SCAN single point (10 atoms, 81 k-points): 4 s on 4 vCPUs (Intel Xeon).", "Our DFT code, HSE06 single point with band energies (10 atoms, 50 k-points, bands at 2 k-points): 34 s on 16 vCPUs (Intel Xeon).", "Our DFT code, r²SCAN single point with band energies (10 atoms, 196 k-points, bands at 4 k-points): 22 s on 4 vCPUs (Intel Xeon).", "Our DFT code, r²SCAN DFPT Γ-point phonons, permittivity and Born charges with their ground state (10 atoms, 81 k-points, further k-points of its own for the field's response): 17 s on 16 vCPUs (Intel Xeon).", "pydefect, finite-size charge corrections, 29 runs: 2 to 4 s each on 4 vCPUs, summing to 69 s.", "Its runs, timed or not, include those on the perfect crystal, and the semilocal search for the defect's structures."]}}